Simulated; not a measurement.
{"formula": "GeSbF5", "space_group": "P1", "property": "lattice thermal conductivity", "of": {"temperature_K": 300}, "method": {"name": "the phonons' Boltzmann equation with three-phonon, four-phonon and isotope scattering, and wave-like tunnelling between branches, on forces from r²SCAN+rVV10", "program": "The DFT code, phono3py 4.13 and FourPhonon 1.3, with our own scripts for the force constants", "known_error": "In our tests near 300 K, some in PBEsol, crystals that were too anharmonic for this method or had imaginary modes came out at 0.3 to 4 times the measured value."}, "notes": ["The crystal is taken as perfectly ordered, and any mixing of its elements on one kind of site, as in a solid solution, would usually lower the conductivity, and greatly if their masses differ widely.", "An element's sites are numbered in the order in which the structure lists them.", "Wavevectors q are in the reciprocal axes of the conventional cell.", "The values leave out spin–orbit coupling.", "The remaining notes are on the crystal's structure and ground state.", "The gap of a halide in r²SCAN+rVV10 is typically 25 to 35% too narrow, by our tests.", "With spin–orbit coupling a gap in r²SCAN+rVV10 is usually too narrow, so it needn't be nearer the real one than the gap without."], "caution": "Some of these results are doubtful; see the notes after them.", "structure": {"cell": {"a": 6.023, "b": 7.17, "c": 6.193, "alpha": 108.65, "beta": 95.47, "gamma": 114.74}, "sites": [["Ge", "1a", 0, 0, 0], ["Ge", "1a", 0.4404, 0.9417, 0.5485], ["Sb", "1a", 0.1802, 0.4368, 0.7548], ["Sb", "1a", 0.7216, 0.5239, 0.2638], ["F", "1a", 0.0807, 0.7967, 0.8109], ["F", "1a", 0.0995, 0.7778, 0.3207], ["F", "1a", 0.2881, 0.2669, 0.5216], ["F", "1a", 0.3529, 0.2298, 0.067], ["F", "1a", 0.3788, 0.6653, 0.6039], ["F", "1a", 0.5446, 0.8236, 0.2991], ["F", "1a", 0.6603, 0.5635, -0.0304], ["F", "1a", 0.8514, 0.3367, 0.0856], ["F", "1a", 0.875, 0.3357, 0.5156], ["F", "1a", 0.953, 0.0806, 0.7327]], "relaxed_in": "r²SCAN+rVV10", "starting_structure": "a calculated one from the Alexandria database"}, "values": {"conductivity_W_per_m_K": null}, "ground_state": {"method": "r²SCAN+rVV10", "program": "dft", "energy_above_hull_meV_per_atom": 35, "magnetic_order": "none"}, "notes_on_the_results": {"notes": ["The conductivity isn't settled, since at 300 K the calculated widths of its phonons are on average 29.1% of their frequencies, counting none as over 100%, and we trust this perturbation theory only up to 8%. Without four-phonon scattering, whose calculated rates are unsure once they are so high, the mean width would be 17.1%. The fitted force constants give no imaginary phonon.", "Much of the heat would pass by tunnelling between modes, which this method overestimates in a crystal of weakly bound layers, chains or molecules. The solution itself came to 0.70 W/(m K), as a mean over directions. That and the figures below may be far off, and count as no values. In our tests, crystals that were too anharmonic mostly came out at 0.4 to 0.9 times their measured conductivities, but CuI at 4 times. The force constants were fitted to the forces in 296 randomly displaced supercells, with Born charges found by perturbation theory with r²SCAN.", "By direction, the solution came to 0.74 W/(m K) along a, 0.73 along b and 0.58 along c, and its principal values are 0.52, 0.72 and 0.85. The lowest lies 28° from the normal to a and b. The lowest isn't settled, since much of it is tunnelling between modes, which this method overestimates across weakly bound layers or chains. The middle principal value, 0.72, may be too high, since 89% of it is tunnelling between modes, which this method overestimates across weakly bound chains or molecules.", "The heat capacity is 2.29 MJ/(m³ K). In displacements as large as classical thermal motion's, the cubic forces are 20% of the harmonic ones. The strongest bonds set that figure, which says little of a loosely held atom. Over all the modes, most of which carry little heat, the phonons' widths are on average 29.1% of their frequencies, and would be 17.1% without four-phonon scattering. Four-phonon collisions make 40% of the scattering of those that carry the heat.", "Half of the heat is carried by phonons below 161 cm⁻¹, and nine tenths below 499, in a spectrum that reaches 610. Half is carried by free paths of over 0.21 nm, in modes that hold 5.6% of the heat capacity. Half is carried by phonons that are faster than 1.3 km/s, and half by those that live longer than 0.19 ps. These medians follow whichever modes still carry the heat, so more scattering can raise them.", "By frequency, in steps of 100 cm⁻¹ from zero, the shares of the heat are 41, 15, 11, 10, 14 and 10%. By branch, counted from the lowest at each wavevector, the first 6 carry 12, 9, 9, 2, 2 and 2%, and the other 36 together 65%.", "These are the 8 modes with the largest shares of the heat on this mesh of 567 wavevectors, each with its number of equivalent wavevectors, its frequency, speed and lifetime, and their joint share: branch 1 at q = (1/9, 0, 0), ×2, 5 cm⁻¹, 3.5 km/s, 1.8 ps, 3.2%; branch 3 at q = (0, 0, 1/9), ×2, 18 cm⁻¹, 2.6 km/s, 2.0 ps, 2.0%; branch 1 at q = (0, 1/7, 0), ×2, 12 cm⁻¹, 2.4 km/s, 1.8 ps, 1.5%; branch 2 at q = (0, 0, 1/9), ×2, 9 cm⁻¹, 1.6 km/s, 3.0 ps, 1.1%; branch 1 at q = (1/9, 0, −1/9), ×2, 7 cm⁻¹, 1.7 km/s, 2.1 ps, 0.9%; branch 36 at q = (0, 1/7, 0), ×2, 434 cm⁻¹, 12 km/s, 0.09 ps, 0.9%; branch 3 at q = (0, 1/7, −1/9), ×2, 23 cm⁻¹, 2.5 km/s, 0.89 ps, 0.9%; branch 3 at q = (1/9, −1/7, 0), ×2, 23 cm⁻¹, 2.7 km/s, 0.71 ps, 0.8%. The modes nearest Γ also stand for the longer waves that the mesh misses, so their shares, and those of the lowest frequencies, depend on the mesh. The four-phonon rates are sampled at random, so the lifetime and share of a mode that is scattered mostly that way can be far off.", "It would be 12% higher without four-phonon scattering, the same with one isotope of each element, and the same by relaxation times, which treat every collision as resisting the flow. Tunnelling between modes gives 89% of it, or 0.62 W/(m K), which is left out of the shares of the heat above. In grains of 100 nm, whose walls scatter every phonon, it is 0.70 W/(m K), or 100% as much. That includes 0.62 W/(m K) of tunnelling, which was calculated again with the walls' scattering added to the modes' widths. Of the heat in those grains, tunnelling aside, half is carried below 163 cm⁻¹ and nine tenths below 500, and the lowest three branches carry 29%. Tunnelling isn't calculated again for the mean values without four-phonon scattering and with one isotope of each element, but is held at 0.62 W/(m K).", "By the fitted force constants, the lowest optical mode at Γ is 39 cm⁻¹, with 79% of its kinetic energy on F (37% on F4 and 11% on F8) and 11% on Sb; and the lowest mode of the waves that double the cell, at q = (1/2, 1/2, 0), is 14 cm⁻¹, with 67% of its kinetic energy on F (21% on F4 and 10% on F5) and 24% on Sb (12% on Sb1 and 12% on Sb2). Under 40 cm⁻¹ the fit can be off by tens of cm⁻¹, and can hide a weak instability. A mode can be low because its atoms are heavy, so these shares needn't show which atom is held most loosely.", "At 300 K its phonons are strongly damped. Heat then also shifts their frequencies, which is left out, and can change the value by a third or more.", "A separate calculation of its harmonic spectrum, by frozen waves, found no imaginary mode at its own wavevectors.", "The remaining notes are on the crystal's structure and ground state.", "The crystal's relaxation moved far from the starting structure."]}, "run_times": {"this_property": ["Drawing of randomly displaced supercells: 3 s on 4 vCPUs (Intel Xeon).", "r²SCAN+rVV10 single point, 238 runs: from 5 s (42 atoms, 2×2×2 k-mesh) to 25 s (70 atoms, 4 k-points) on 16 vCPUs (AMD EPYC), summing to 38 min.", "r²SCAN+rVV10 single point, 62 runs: from 11 s (42 atoms, 4 k-points) to 23 s (70 atoms, 2 k-points) on 4 vCPUs (AMD EPYC), summing to 15 min.", "r²SCAN DFPT permittivity and Born charges with their ground state (14 atoms, 48 k-points, further k-points of its own for the field's response): 14 s on 16 vCPUs (AMD EPYC).", "phono3py and FourPhonon, phonon Boltzmann transport with three-phonon scattering and randomly sampled four-phonon processes, after a fit of force constants to given forces (14 atoms, 567 three-phonon q-points): 21 min on 32 vCPUs (AMD EPYC).", "Together these used 23 vCPU-hours."]}}